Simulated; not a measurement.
{"formula": "NbRhSn", "space_group": "F-43m", "property": "band gap under pressure", "method": {"name": "r²SCAN, from cells of slightly less and more volume with the shape and atoms relaxed, at 0 K", "program": "dft", "known_error": "In our tests of r²SCAN on nine mostly stiff crystals without moments, the gap's dE/d ln V was on average 1.0 eV from the measured one and its dE/dP 7 meV per GPa, though a soft crystal's error per GPa can be many times that."}, "notes": ["The slopes leave out spin–orbit coupling, which can change them.", "The remaining notes are on the crystal's structure and ground state.", "In an intermetallic compound, boride, carbide or silicide of a transition metal, the gap in r²SCAN can be too wide as well as too narrow."], "caution": "Some of these results are doubtful; see the notes after them.", "structure": {"cell": {"a": 6.165}, "sites": [["Nb", "4a", 0, 0, 0], ["Rh", "4c", 0.25, 0.25, 0.25], ["Sn", "4b", 0.5, 0.5, 0.5]], "relaxed_in": "r²SCAN", "starting_structure": "a calculated one from the Open Quantum Materials Database"}, "values": {"gap_slope_with_pressure_meV_per_GPa": 1.0, "gap_slope_with_log_volume_eV": -0.17, "least_direct_gap_slope_with_log_volume_eV": -0.1, "hydrostatic_bulk_modulus_GPa": 170}, "ground_state": {"method": "r²SCAN", "program": "dft", "energy_above_hull_meV_per_atom": 0, "band_gap_eV": 0.88, "band_gap_with_spin_orbit_eV": 0.86, "magnetic_order": "none"}, "notes_on_the_results": {"notes": ["With 2% less and more volume (steps of 0.02 in ln V), and the shape and atoms relaxed, the pressure changes by +3.56 and −3.25 GPa, which is a bulk modulus of 170 GPa.", "The r²SCAN gap changes by +3 meV when squeezed and by −4 meV when stretched, so dE/d ln V is −0.17 eV and dE/dP is 1.0 meV per GPa.", "The least direct gap changes by +1 meV when squeezed and by −3 meV when stretched, so its dE/d ln V is −0.10 eV and its dE/dP is 0.6 meV per GPa. The two sides differ, so that slope is rough.", "A slope of under 1 eV in the volume is within the method's error, so even its sign is unsure.", "The remaining notes are on the crystal's structure and ground state.", "Learned potentials relaxed some other structures of this formula and put them higher, and DFT didn't calculate them, so one may still be lower."]}, "run_times": {"this_property": ["r²SCAN relaxation in a fixed cell, 3 runs (3 atoms, 9×9×9 k-mesh, 1 step): 7 to 8 s each on 4 vCPUs (AMD EPYC), summing to 22 s.", "r²SCAN single point with band energies, 3 runs (3 atoms, 6×6×6 k-mesh, bands at 34 k-points): 6 s each on 4 vCPUs (AMD EPYC), summing to 18 s.", "Together these used 2.7 vCPU-minutes."]}}